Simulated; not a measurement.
{"formula": "C14H22Cu3O16S2", "space_group": "P-1", "property": "electric field gradients and quadrupole couplings", "method": {"name": "r²SCAN+rVV10", "program": "dft", "known_error": "In our tests on 74 crystals, none a known magnet or with a U, 83 quadrupole couplings lay typically 10% from the measured ones, but small ones can be far off, and in four salts with nearly degenerate d orbitals Fe's Mössbauer splittings were mostly 1.6 to 3 times too large."}, "notes": ["The gradients are for atoms at rest. Vzz is the tensor's principal value of largest size. A coupling is the size of eQVzz/h, for the isotope's tabulated quadrupole moment Q (Stone, IAEA, INDC(NDS)-0833, 2021). A site's number counts its element's sites in the structure's order.", "The gradients are those of the magnetic state, whose order, uneven filling of the orbitals or slight distortion can give a site a gradient or an asymmetry that the structure's symmetry forbids. Where it makes a site's atoms differ, the largest is given. An NQR line leaves out the hyperfine field of that order, which would split it.", "Our tests had no ²H. Where water or a CH₃, NH₃ or NH₄ group turns, a measured coupling is an average, and can be far smaller.", "The remaining notes are on the crystal's structure and ground state.", "r²SCAN binds monovalent Cu in oxides too weakly against divalent Cu and the metal, by about 0.1 eV for each Cu atom in our test against measurement. So it makes Cu₂O unstable against CuO and Cu, though the real one is stable.", "Without a U, the gap in r²SCAN+rVV10 of a compound with moments on an open d shell can be several times too narrow.", "r²SCAN+rVV10 can choose the wrong magnetic order, or give one to a crystal that really has none."], "caution": "Some of these results are doubtful; see the notes after them.", "structure": {"cell": {"a": 5.564, "b": 8.831, "c": 11.971, "alpha": 86.23, "beta": 75.62, "gamma": 78.02}, "sites": [["Cu", "1a", 0, 0, 0], ["Cu", "2i", 0.4456, 0.0932, 0.1069], ["H", "2i", 0.0353, 0.9978, 0.3677], ["H", "2i", 0.0476, 0.3172, 0.1681], ["H", "2i", 0.0915, 0.2335, 0.5021], ["H", "2i", 0.1119, 0.2777, 0.7026], ["H", "2i", 0.1497, 0.8131, 0.6287], ["H", "2i", 0.2473, 0.6902, 0.9556], ["H", "2i", 0.299, 0.9664, 0.5647], ["H", "2i", 0.2839, 0.7037, 0.0804], ["H", "2i", 0.2895, 0.182, 0.9271], ["H", "2i", 0.2918, 0.384, 0.1617], ["H", "2i", 0.3292, 0.3623, 0.3396], ["C", "2i", 0.1512, 0.9358, 0.6356], ["C", "2i", 0.206, 0.954, 0.7503], ["C", "2i", 0.2079, 0.3107, 0.5171], ["C", "2i", 0.2205, 0.3339, 0.6302], ["C", "2i", 0.3406, 0.3846, 0.4255], ["C", "2i", 0.3686, 0.4313, 0.6495], ["C", "2i", 0.4917, 0.4876, 0.4426], ["O", "2i", 0.0168, 0.9786, 0.8359], ["O", "2i", 0.2128, 0.3582, 0.8655], ["O", "2i", 0.2266, 0.2886, 0.1712], ["O", "2i", 0.2618, 0.6236, 0.8174], ["O", "2i", 0.2697, 0.7616, 0.0092], ["O", "2i", 0.3104, 0.084, 0.9712], ["O", "2i", 0.3657, 0.5768, 0.1954], ["O", "2i", 0.4349, 0.9389, 0.7537], ["S", "2i", 0.3704, 0.4579, 0.7948]], "relaxed_in": "r²SCAN+rVV10", "starting_structure": "a measured one from the Crystallography Open Database"}, "values": {"sites": {"Cu1": {"Vzz_1e21_V_per_m2": -17.6, "asymmetry": 0.07, "Vzz_axis": "at 87° to its shortest bond (to O)", "isotope": "63Cu", "quadrupole_coupling_size_MHz": 93.5, "highest_NQR_line_MHz": 46.8}, "Cu2": {"Vzz_1e21_V_per_m2": -13.1, "asymmetry": 0.04, "Vzz_axis": "at 83° to its shortest bond (to O)", "isotope": "63Cu", "quadrupole_coupling_size_MHz": 69.9, "highest_NQR_line_MHz": 35.0}, "H1": {"Vzz_1e21_V_per_m2": 2.8, "asymmetry": 0.03, "isotope": "2H", "quadrupole_coupling_size_MHz": 0.194, "highest_NQR_line_MHz": 0.147}, "H2": {"Vzz_1e21_V_per_m2": 3.19, "asymmetry": 0.16, "isotope": "2H", "quadrupole_coupling_size_MHz": 0.22, "highest_NQR_line_MHz": 0.174}, "H3": {"Vzz_1e21_V_per_m2": 2.91, "asymmetry": 0.06, "isotope": "2H", "quadrupole_coupling_size_MHz": 0.201, "highest_NQR_line_MHz": 0.154}, "H4": {"Vzz_1e21_V_per_m2": 2.84, "asymmetry": 0.05, "isotope": "2H", "quadrupole_coupling_size_MHz": 0.197, "highest_NQR_line_MHz": 0.15}, "H5": {"Vzz_1e21_V_per_m2": 2.77, "asymmetry": 0.03, "isotope": "2H", "quadrupole_coupling_size_MHz": 0.192, "highest_NQR_line_MHz": 0.145}, "H6": {"Vzz_1e21_V_per_m2": 3.67, "asymmetry": 0.12, "isotope": "2H", "quadrupole_coupling_size_MHz": 0.254, "highest_NQR_line_MHz": 0.198}, "H7": {"Vzz_1e21_V_per_m2": 2.85, "asymmetry": 0.03, "isotope": "2H", "quadrupole_coupling_size_MHz": 0.197, "highest_NQR_line_MHz": 0.149}, "H8": {"Vzz_1e21_V_per_m2": 3.61, "asymmetry": 0.12, "isotope": "2H", "quadrupole_coupling_size_MHz": 0.249, "highest_NQR_line_MHz": 0.195}, "H9": {"Vzz_1e21_V_per_m2": 3.28, "asymmetry": 0.01, "isotope": "2H", "quadrupole_coupling_size_MHz": 0.226, "highest_NQR_line_MHz": 0.171}, "H10": {"Vzz_1e21_V_per_m2": 3.72, "asymmetry": 0.12, "isotope": "2H", "quadrupole_coupling_size_MHz": 0.257, "highest_NQR_line_MHz": 0.201}, "H11": {"Vzz_1e21_V_per_m2": 2.85, "asymmetry": 0.08, "isotope": "2H", "quadrupole_coupling_size_MHz": 0.197, "highest_NQR_line_MHz": 0.152}, "C1": {"Vzz_1e21_V_per_m2": 0.93, "asymmetry": 0.37}, "C2": {"Vzz_1e21_V_per_m2": 3.94, "asymmetry": 0.52}, "C3": {"Vzz_1e21_V_per_m2": 2.94, "asymmetry": 0.22}, "C4": {"Vzz_1e21_V_per_m2": 3.45, "asymmetry": 0.14}, "C5": {"Vzz_1e21_V_per_m2": 3.38, "asymmetry": 0.31}, "C6": {"Vzz_1e21_V_per_m2": -2.07, "asymmetry": 0.07}, "C7": {"Vzz_1e21_V_per_m2": 2.47, "asymmetry": 0.34}, "O1": {"Vzz_1e21_V_per_m2": 10.4, "asymmetry": 0.93, "isotope": "17O", "quadrupole_coupling_size_MHz": 6.43, "highest_NQR_line_MHz": 1.72}, "O2": {"Vzz_1e21_V_per_m2": 12.1, "asymmetry": 0.02, "isotope": "17O", "quadrupole_coupling_size_MHz": 7.51, "highest_NQR_line_MHz": 2.25}, "O3": {"Vzz_1e21_V_per_m2": -14.5, "asymmetry": 0.56, "isotope": "17O", "quadrupole_coupling_size_MHz": 8.98, "highest_NQR_line_MHz": 2.55}, "O4": {"Vzz_1e21_V_per_m2": 12.5, "asymmetry": 0.12, "isotope": "17O", "quadrupole_coupling_size_MHz": 7.73, "highest_NQR_line_MHz": 2.31}, "O5": {"Vzz_1e21_V_per_m2": -13.5, "asymmetry": 0.76, "isotope": "17O", "quadrupole_coupling_size_MHz": 8.35, "highest_NQR_line_MHz": 2.3}, "O6": {"Vzz_1e21_V_per_m2": 6.68, "asymmetry": 0.33, "isotope": "17O", "quadrupole_coupling_size_MHz": 4.13, "highest_NQR_line_MHz": 1.22}, "O7": {"Vzz_1e21_V_per_m2": 12.4, "asymmetry": 0.05, "isotope": "17O", "quadrupole_coupling_size_MHz": 7.65, "highest_NQR_line_MHz": 2.29}, "O8": {"Vzz_1e21_V_per_m2": 10.3, "asymmetry": 0.95, "isotope": "17O", "quadrupole_coupling_size_MHz": 6.4, "highest_NQR_line_MHz": 1.71}, "S": {"Vzz_1e21_V_per_m2": -1.72, "asymmetry": 0.8, "isotope": "33S", "quadrupole_coupling_size_MHz": 2.89, "highest_NQR_line_MHz": 1.59}}}, "ground_state": {"method": "r²SCAN+rVV10", "program": "dft", "energy_above_hull_meV_per_atom": 164, "magnetic_order": "antiferromagnetic"}, "notes_on_the_results": {"notes": ["By Löwdin's projections, Cu1's d orbitals hold 9.27 electrons, and dxy + dx²−y² − (dxz + dyz)/2 − dz² is −0.65, with z along the axis of Vzz; Cu2's d orbitals hold 9.27 electrons, and dxy + dx²−y² − (dxz + dyz)/2 − dz² is −0.63, with z along the axis of Vzz. These counts move charge from anions to cations, so they compare only between sites with like neighbours, and to about 0.03 electron. A positive imbalance makes Vzz more positive, but uneven p orbitals, which aren't counted, often outweigh it.", "Where the asymmetry is near 1, Vzz's sign and axis say little."]}, "run_times": {"this_property": ["r²SCAN+rVV10 single point with electric field gradients (114 atoms, 48 k-points, spin-polarised): 3.0 min on 16 vCPUs (AMD EPYC).", "r²SCAN+rVV10 single point (114 atoms, 48 k-points, spin-polarised): 4.5 min on 16 vCPUs (AMD EPYC).", "Together these used 2.0 vCPU-hours."]}}